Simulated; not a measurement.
{"fragment": "HCOOH", "formula": "CH2O2", "covered_by": "(MeCp)*, 3 in the cell, or 1.9 a nm²", "abbreviations": {"MeCp": "methylcyclopentadienyl, C6H7"}, "face": "Rh(111)", "about": "Part of a network of reactions for the thermal atomic layer deposition of Rh on itself. The slab was cut from the crystal at rev-vdW-DF2's lattice (a = 3.811 Å), and is 6.6 Å thick, with its lowest 50% of atoms held. In rev-vdW-DF2's tests of this slab with Cl, CO and an adatom, a finer k-mesh than the energies' moved an energy of adsorption by up to 0.01 eV (0.6%), a wider cell (where the site was the same) by 0.04 eV (2.1%), and more held layers by 0.06 eV (3.0%), where the percentages are of those energies' mean size. The clean slab has no moment in rev-vdW-DF2, but r²SCAN+rVV10 has a magnetic state that is 3 meV an atom lower, which isn't used.", "method": "Plane-wave PAW DFT in our DFT code. rev-vdW-DF2 made the structures and vibrations, from starts that learned potentials proposed, and r²SCAN+rVV10, optB88-vdW and RPBE are single points on those structures. optB88-vdW is close kin to rev-vdW-DF2, so their agreement shows little. RPBE has no dispersion, so it binds large fragments too weakly, to the slab and to each other. A star marks what is adsorbed. Energies are electronic, with no zero-point energy unless they say so. PET-MAD ran with D3 dispersion. The slab is Rh100, with its lowest 50 atoms held, in a cell of 1.57 nm² by 25 Å, with a dipole correction. Its k-mesh is 2×2 shifted for structures and 3×3 for energies, which are extrapolated from a Gaussian smearing of 0.2 eV. Each energy had a search for lower electronic states. rev-vdW-DF2's also tested for a magnet, and the other methods have spin only where it found one. In a bond or a structure the slab's atoms are marked (s) and the layer's (l), and z is from the slab's highest atom under the layer alone. Atoms count as bonded within 1.22 times the sum of their covalent radii plus 0.1 Å, and hollows of different stacking aren't told apart. Wavenumbers are with the slab held still, so by the reduced mass the stretch of a bond to one of its atoms is too low, by up to about half where that atom is much the lighter. The layer is held still too, so the stretch of a heavy atom's bond to one of its light atoms can be several times too low. The layer's copies are spectators, and whatever the equation names is added to them. Every structure has that same count, which stay whole on the slab but are arranged anew, and its energy is taken against the layer alone, as its own search arranged it, which needn't be the lowest way. What is added can squeeze the spectators into the rest of a small cell, which can cost more than on a wide face at this coverage. Only a metal atom that is added, bare or in a complex, may bond to spectators, and not if one of its ligands is their like. Any other bond to one counts as another species, and so as another step. Whether such a layer would form, or last at a process's temperature, isn't tested here.", "the_layer_alone_in_rev-vdW-DF2": {"copies_by_their_bonds": {"C to 1 Rh (×5)": 3}}, "known_errors": ["Against 9 binding energies of H, O and small molecules on Ru, Rh and Ir, derived from measurements, the mean absolute error was 0.33 eV (29% of the mean size) in rev-vdW-DF2, 0.49 (43%) in r²SCAN+rVV10, 0.33 (29%) in optB88-vdW and 0.29 (25%) in RPBE. In rev-vdW-DF2, all of them were too strong. RPBE's error is mostly that of NH₃ and two alkanes, which it binds too weakly or not at all. In rev-vdW-DF2, 7 differences between them of over 0.2 eV (0.61 on average) were 25% off, and 100% had the right sign. So rev-vdW-DF2 missed our pass mark (0.2 eV and 25%, with differences under 50% off and 85% right in sign). Trends between faces are barely tested. No measured case had a halogen, a precursor or a large ligand, or was on Mo or a compound.", "That check is of clean faces. Among spectators only two values were checked, water's binding among O on Ru and CO's barrier to burning among O on Rh (with 0.44 of a layer, against the measured 0.5), and the mean absolute error was 0.18 eV (20% of the mean size) in rev-vdW-DF2, 0.33 (37%) in r²SCAN+rVV10, 0.18 (21%) in optB88-vdW and 0.27 (30%) in RPBE. These are too few for a pass.", "A lower arrangement may exist. A fragment that is no step's reactant has seldom had such a start.", "Of 161 random states and tops on covered faces, a search twice as long from another seed found one lower by over 0.1 eV for 29 (18%), by 1.12 eV at most, and only a higher one for 25. It found one for 1 of the 2 that had none.", "In 14 random cases with no spin in the narrower cells, VASP's r²SCAN+rVV10 gave the saddles' heights over their two ends within 0.008 eV of this program's on average (1.0% of their mean size), and 0.04 eV at worst."], "search": "The learned potential PET-MAD relaxed 73 starts, and then 32 changes to the lowest. Some were set aside, as it broke up (1 start). Another learned potential relaxed the lowest again. DFT relaxed 4 of the proposed structures.", "reaction": "HCOOH(g) → HCOOH*", "its_energy_eV": {"covered": {"rev-vdW-DF2": -0.63, "r²SCAN+rVV10": -0.8, "optB88-vdW": -0.69, "RPBE": 0.18, "range": "0.98 eV, 170% of their mean size (0.17 eV without RPBE)", "signs": "differ, but only by RPBE's"}, "clean": {"rev-vdW-DF2": -0.74, "r²SCAN+rVV10": -0.93, "optB88-vdW": -0.77, "RPBE": -0.09}}, "rise_from_the_clean_face_eV": {"rev-vdW-DF2": 0.11, "r²SCAN+rVV10": 0.14, "optB88-vdW": 0.08, "RPBE": 0.27, "range": "0.19 eV, 127% of their mean size (0.06 eV without RPBE)", "signs": "agree"}, "in_rev-vdW-DF2": {"bonded": "O to 1 Rh", "bonded_on_the_clean_face": "O to 1 Rh", "bonds_to_the_slab_Å": {"O1–Rh(s)": [2.21]}, "own_bonds_Å": {"O1–C2": 1.23, "C2–H3": 1.1, "C2–O4": 1.31, "O4–H5": 1.05}, "bader_charge_e": -0.1, "bader_charges_e": {"O1": -1.12, "C2": 1.55, "H3": 0.08, "O4": -1.11, "H5": 0.5}, "work_function_eV": {"the_layer_alone": 3.85, "with_it": 3.73}, "wavenumbers_cm-1": "73 81 111 150 212 264 665 707 959 1154 1275 1341 1593 2384 2965", "to_the_nearest_spectators_Å": ["C2–H(l) 2.63", "O4–H(l) 2.69", "O4–H(l) 2.71"], "structure_Å": "O1 0.00 0.00 2.09; C2 -0.79 0.42 2.94; H3 -0.54 0.37 4.02; O4 -1.97 0.95 2.73; H5 -2.14 0.99 1.70; Rh(s) -0.28 0.02 -0.10; H(l) -1.71 -2.00 2.48; H(l) -0.94 3.41 2.35; H(l) -4.65 0.67 2.44"}, "notes": ["Some of the clean face's values are from a cell of another width."], "doubts": ["Some of these results are doubtful; see the notes after them."], "notes_on_the_results": {"doubts": ["In rev-vdW-DF2 1 of 5 starts of HCOOH* on the clean face didn't stay as they were. The lowest of those became COOH* + H*, 0.43 eV below the given state, which may be short-lived."]}, "run_times": ["a search for a fragment's layers with the learned potential PET-MAD (191 atoms): 3,828 s on 16 vCPUs (AMD EPYC).", "anneals by molecular dynamics, and relaxations with a learned potential, and not DFT (139 atoms): 109 s on one shared H100.", "relaxations with a learned potential, and not DFT, 2 runs (139 to 144 atoms): 1 to 2 s each on one shared H100.", "rev-vdW-DF2 relaxation of a slab in our DFT code, 8 runs (139 to 144 atoms): 244 to 683 s each on 16 vCPUs (AMD EPYC, Intel Xeon).", "a run of our DFT code that needed more memory (139 atoms): 1,418 s on 16 vCPUs (AMD EPYC).", "rev-vdW-DF2 single point on a slab in our DFT code, with a search for lower electronic states (139 atoms): 635 s on 32 vCPUs (AMD EPYC).", "a search for a fragment's poses with the learned potential PET-MAD (105 atoms): 525 s on 16 vCPUs (AMD EPYC).", "a search for a fragment's poses among spectators with the learned potential PET-MAD (144 atoms): 555 s on 16 vCPUs (AMD EPYC).", "rev-vdW-DF2 single point on a slab in our DFT code, with a search for lower electronic states, 3 runs (139 to 144 atoms): 92 to 1,276 s each on 16 vCPUs (AMD EPYC, Intel Xeon).", "r²SCAN+rVV10 single point on a slab in our DFT code, with a search for lower electronic states, 2 runs (139 to 144 atoms): 864 to 1,041 s each on 16 vCPUs (Intel Xeon).", "optB88-vdW single point on a slab in our DFT code, with a search for lower electronic states, 2 runs (139 to 144 atoms): 399 to 456 s each on 16 vCPUs (Intel Xeon).", "RPBE single point on a slab in our DFT code, with a search for lower electronic states, 2 runs (139 to 144 atoms): 104 to 117 s each on 16 vCPUs (AMD EPYC).", "rev-vdW-DF2 force constants of an adsorbate by finite differences in our DFT code (144 atoms): 1,086 s on 16 vCPUs (AMD EPYC)."]}